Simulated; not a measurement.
{"formula": "Bi12TiO20", "space_group": "I23", "property": "the elastic constants, and the bulk, shear and Young's moduli", "method": {"name": "small strains, starting from the crystal as relaxed in vdW-DF-cx", "program": "VASP 6.6.1", "run_in": "vdW-DF-cx", "as_run": ["VASP strained the relaxed crystal, in vdW-DF-cx."], "in_general": "The cell is strained slightly along each independent direction, its atoms are relaxed, and the elastic constants are read from the stresses, in the ground state's own method and magnetic order. The moduli are Hill's means for a dense polycrystal at 0 K. They say how a perfect crystal gives at first, and nothing of when it yields or breaks. Our DFT code, VASP or ABINIT gives the forces and stresses, and our own scripts fit the constants to them. Outside our DFT code they also relax the atoms, and they correct VASP's stress for its cutoff."}, "notes": ["VASP strained the relaxed crystal, in vdW-DF-cx."], "values": {"bulk_modulus_in_GPa": 63, "shear_modulus_in_GPa": 34, "Young's_modulus_in_GPa": 87}, "structure": {"cell": {"a": 10.134}, "sites": [["Bi", "24f", 0.0136, 0.1758, 0.3196], ["Ti", "2a", 0, 0, 0], ["O", "8c", 0.1943, 0.1943, 0.1943], ["O", "8c", 0.3959, 0.3959, 0.3959], ["O", "24f", 0.0117, 0.3676, 0.7557]], "relaxed_in": "vdW-DF-cx", "starting_structure": "a calculated one from the Materials Project"}, "notes_on_the_results": {"notes": ["Elastic constants in GPa (atoms relaxed under strains of about 1%): C₁₁ = 130, C₁₂ = 29.3, C₄₄ = 26.4.", "A polycrystal, by Hill's mean: bulk modulus 62.7 GPa, shear modulus 34.2 GPa, Young's modulus 86.9 GPa, Poisson's ratio 0.27."]}, "run_times": {"this_calculation": ["The learned potential PET-OMat, finite-difference Hessian to precondition DFT's relaxation, 3 runs (33 atoms): 6 to 10 s each on 4 vCPUs (AMD EPYC), summing to 26 s.", "VASP, vdW-DF-cx relaxation in a fixed cell for the elastic constants, 3 runs (33 atoms, 32 k-points): from 5.5 min (2 steps) to 17 min (4 steps) on 32 vCPUs (AMD EPYC), summing to 33 min.", "Together these used 17 vCPU-hours."]}}